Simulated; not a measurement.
{"material": "amorphous SiO₂/largely crystalline HfO₂ with an oxide layer of 75% Sc and 25% Gd", "family": "dipole layers between amorphous silica and largely crystalline hafnia", "design": {"dopant": "Sc", "codopant": "Gd", "share": 25}, "added_cations_1e14_per_cm2": {"Gd": 1.81, "Sc": 5.44}, "method": "Learned potentials made this structure. NEP89 quenched the two films, and PET-MAD relaxed them, and then, with every mass set to 25 u, melted the middle of the stack at 5000 K, held it at 3200 K for 4.5 ps, cooled it to 1400 K in 9 ps and then to 100 K, and relaxed it. r²SCAN in VASP at 420 eV (PAW, Γ point, dipole correction) then relaxed it for up to 12 steps, towards 0.12 eV/Å. Atoms tagged 0 stayed where the potentials put them, and those tagged 2 moved as one body. A threshold shift is the vacuum step of a blank, which is the same stack with a layer of HfO₂, less this stack's. The learned potential is poor for open 4f shells, so it melted Y in place of Gd, and only the DFT relaxation tells the two apart. There Gd is trivalent, with its 4f electrons held in the core, so their levels are left out of the gap. Our DFT code has no PAW file of Eu, Gd or Yb with 4f in the core, so VASP calculated these cells. The undoped ones are our DFT code's.", "check_against_measurements": "This method missed its check: for six elements, differences between mean shifts were 0.32 V off, where 0.25 was allowed and predicting no change gives 0.44. That supports a large change's direction, and not its size. The other quantities are unchecked. Measured with Gd alone, in other stacks: about −0.35 V from a cap of unknown dose, though +0.11 V without the gate's silicon overlayer (Caraveo-Frescas et al., Applied Physics Letters, 2012). Measured with Sc alone, in other stacks: −0.05 V for a whole film of its oxide, with fixed charge taken out (Adachi et al., ECS Transactions 11(4), 157, 2007).", "limits": "There is no silicon channel, gate metal or fixed charge, and the layer was put at the interface by hand. The potentials have no explicit long-range electrostatics. PET-MAD's energies favour large dipoles more than r²SCAN's do, so it probably exaggerates differences between layers. The slab's free faces can set its gap. The melt's height is fixed by an assumed volume for each oxide, which the added thickness mostly repeats.", "note": "This is one small glass. Its step scatters from glass to glass by 0.6 to 1.2 V, depending on the layer, so only the mean of many is a prediction. A state's shares are of its weight inside VASP's PAW spheres, and another division would give other shares.", "zero_of_the_shifts": "The blank only adds HfO₂ to HfO₂, which should shift nothing, yet its vacuum step lies 0.26 ± 0.05 V from that of the stack with no layer, for an unknown cause. So the zero of these shifts is unsure by about that much, and those from the blank were mostly more negative than the measured ones.", "threshold_shift_of_all_cells_V": {"mean": -0.302, "standard_error": 0.073, "cells": 128, "mean_from_the_stack_with_no_layer": -0.037}, "r2SCAN": {"vacuum_step_hafnia_less_silica_eV": -0.18, "slab_gap_eV": 4.182, "highest_filled_state_shares": {"O": 0.92, "Si": 0.0, "Hf": 0.07, "Sc": 0.01, "Gd": 0.0}, "lowest_empty_state_shares": {"O": 0.5, "Si": 0.36, "Hf": 0.03, "Sc": 0.03, "Gd": 0.09}, "threshold_shift_V": -1.404, "largest_force_left_eV_per_angstrom": 0.111, "dopants": {"Gd": {"effective_coordination_number": 5.33, "oxygen_bond_angstrom": 2.308, "share_of_its_oxygens_on_Si": 0.58, "share_of_its_oxygens_on_Hf": 0.42}, "Sc": {"effective_coordination_number": 5.26, "oxygen_bond_angstrom": 2.101, "share_of_its_oxygens_on_Si": 0.21, "share_of_its_oxygens_on_Hf": 0.9}}, "Si_O_Si_bridges": 43, "oxygens_on_one_Si": 10, "O_O_bonds": 0}, "structure_from_the_learned_potentials": {"cell_angstrom": [10.5, 10.5, 29.0], "elements": "O O Si O O O O Si O O O Si O O O Si O Si Si O O O O O O O Si O Si Si O O O Si O O Si O Si O Si O O O O Si O O Si O Si O O O O Si O O Si O O Si Si O O Si Si O Si Si O O O Hf O Hf O Hf Hf Hf Hf Hf O O O O O Hf O O O O O O O Hf O Hf O Hf O Hf O O Hf O Hf O Hf O O O Hf O O O O Hf O O O O O Hf O Hf Hf O O O Hf O Hf O O O O Hf O Hf O O O O Sc O O O O O Sc O O O Sc O Sc O O Sc Gd O Gd Sc", "tags": "01110110011110011111010011011001010100000110011000001100011110110000110111122212122222121112121122212221112212111122212212121121121111112222212111111111111111111111", "positions_angstrom": [[8.967, 6.445, 8.363], [0.365, 9.054, 12.216], [2.166, 3.848, 11.937], [5.069, 6.764, 9.946], [9.405, 0.626, 8.249], [1.378, 5.262, 12.028], [9.505, 5.022, 10.634], [9.169, 3.607, 6.494], [5.308, 5.463, 5.535], [5.764, 3.122, 13.442], [5.032, 10.064, 14.305], [0.036, 8.06, 13.478], [3.314, 8.762, 12.461], [7.286, 8.563, 8.127], [1.901, 3.538, 7.776], [0.417, 3.541, 14.295], [9.88, 0.667, 10.838], [2.042, 4.337, 9.149], [8.873, 0.099, 9.703], [2.896, 9.507, 9.91], [4.008, 9.13, 7.616], [3.623, 4.722, 9.33], [6.119, 5.39, 7.968], [0.86, 5.498, 9.036], [4.62, 0.354, 11.555], [8.795, 1.482, 17.445], [3.455, 10.267, 8.611], [1.401, 7.7, 14.297], [3.171, 9.939, 11.428], [6.698, 5.622, 6.416], [3.082, 10.198, 5.454], [2.027, 2.21, 17.612], [2.336, 0.606, 7.787], [0.318, 0.17, 12.098], [7.866, 4.524, 6.069], [6.733, 2.67, 15.873], [9.377, 0.523, 6.622], [7.292, 7.122, 6.06], [1.704, 3.716, 6.173], [3.676, 7.601, 5.32], [1.979, 0.696, 6.192], [1.972, 0.537, 11.83], [6.185, 7.582, 12.458], [3.804, 6.419, 7.5], [4.608, 0.813, 9.134], [5.445, 3.715, 11.924], [7.222, 0.423, 10.061], [8.884, 2.026, 6.17], [8.414, 7.812, 9.037], [9.402, 3.874, 8.079], [4.685, 5.792, 8.691], [0.396, 0.261, 6.045], [1.782, 3.343, 10.434], [3.791, 3.746, 12.078], [2.661, 4.949, 5.61], [9.754, 5.168, 8.984], [0.123, 4.007, 5.812], [9.861, 4.08, 13.145], [6.019, 3.804, 14.967], [6.167, 5.082, 11.541], [7.606, 7.166, 10.319], [7.172, 8.71, 6.493], [10.21, 5.304, 12.1], [5.838, 2.528, 10.873], [8.358, 9.813, 6.124], [4.127, 9.036, 5.999], [3.829, 6.07, 5.917], [2.122, 2.226, 5.617], [6.254, 6.722, 11.115], [5.669, 0.986, 10.369], [5.762, 9.239, 5.827], [9.291, 9.009, 9.631], [1.896, 7.86, 16.952], [7.284, 2.975, 18.016], [2.377, 7.555, 19.386], [3.852, 9.43, 22.145], [0.35, 5.549, 23.625], [2.099, 1.594, 23.248], [3.718, 8.603, 18.279], [7.347, 4.186, 22.155], [5.755, 5.604, 19.565], [2.1, 6.846, 23.253], [9.09, 5.597, 21.673], [7.352, 7.994, 23.68], [9.088, 0.346, 21.662], [0.35, 7.992, 23.676], [4.082, 9.588, 20.017], [0.35, 4.183, 22.15], [5.696, 9.838, 17.96], [5.413, 1.89, 17.863], [0.073, 1.734, 19.376], [5.603, 8.316, 21.864], [2.632, 4.976, 17.583], [2.099, 5.596, 21.67], [5.041, 7.082, 18.272], [3.347, 8.759, 14.459], [7.347, 2.741, 23.678], [7.349, 9.432, 22.145], [9.096, 3.07, 21.861], [0.526, 8.517, 18.316], [9.099, 8.316, 21.861], [0.349, 9.431, 22.147], [7.344, 0.299, 23.619], [1.002, 4.742, 15.163], [9.424, 0.43, 15.264], [7.339, 1.646, 19.561], [9.095, 1.596, 23.247], [5.598, 3.07, 21.864], [1.926, 1.014, 19.715], [5.601, 5.598, 21.672], [3.74, 1.768, 19.726], [5.704, 4.495, 17.834], [2.228, 0.48, 16.44], [6.709, 5.239, 14.965], [3.851, 0.296, 23.618], [2.101, 3.067, 21.859], [0.35, 2.74, 23.671], [8.966, 0.328, 19.427], [5.597, 0.347, 21.66], [3.85, 7.991, 23.676], [7.26, 4.25, 19.958], [2.1, 8.317, 21.861], [0.336, 10.285, 16.482], [5.601, 6.845, 23.258], [8.975, 4.12, 17.894], [3.894, 3.277, 17.336], [5.598, 1.592, 23.248], [2.294, 0.046, 14.461], [6.754, 7.756, 16.228], [0.342, 0.299, 23.618], [5.492, 0.626, 19.578], [1.709, 2.967, 13.276], [2.002, 5.611, 19.478], [7.293, 9.643, 20.021], [3.749, 9.621, 16.434], [2.141, 10.106, 18.326], [7.346, 5.55, 23.635], [9.098, 6.847, 23.257], [3.846, 2.739, 23.678], [3.85, 4.183, 22.152], [2.097, 0.344, 21.665], [0.44, 4.424, 20.021], [3.85, 5.549, 23.627], [3.849, 4.742, 19.982], [9.111, 5.426, 19.51], [3.841, 1.751, 15.795], [3.938, 6.992, 15.282], [10.385, 2.426, 15.379], [9.847, 6.728, 12.775], [7.477, 6.717, 19.243], [7.189, 8.383, 18.214], [4.499, 4.181, 15.593], [10.138, 0.794, 13.404], [9.358, 8.815, 14.358], [2.112, 6.218, 15.867], [7.488, 10.479, 15.35], [5.523, 6.184, 16.299], [0.302, 9.712, 20.028], [9.064, 9.192, 18.13], [10.382, 2.751, 17.591], [3.723, 1.457, 13.632], [0.041, 6.663, 18.777], [7.063, 8.549, 14.259], [5.645, 0.466, 16.18]]}, "structure_after_r2SCAN": {"cell_angstrom": [10.5, 10.5, 29.0], "elements": "O O Si O O O O Si O O O Si O O O Si O Si Si O O O O O O O Si O Si Si O O O Si O O Si O Si O Si O O O O Si O O Si O Si O O O O Si O O Si O O Si Si O O Si Si O Si Si O O O Hf O Hf O Hf Hf Hf Hf Hf O O O O O Hf O O O O O O O Hf O Hf O Hf O Hf O O Hf O Hf O Hf O O O Hf O O O O Hf O O O O O Hf O Hf Hf O O O Hf O Hf O O O O Hf O Hf O O O O Sc O O O O O Sc O O O Sc O Sc O O Sc Gd O Gd Sc", "tags": "01110110011110011111010011011001010100000110011000001100011110110000110111122212122222121112121122212221112212111122212212121121121111112222212111111111111111111111", "positions_angstrom": [[8.967, 6.445, 8.363], [0.345, 9.031, 12.149], [2.16, 3.837, 11.901], [5.05, 6.806, 9.899], [9.405, 0.626, 8.249], [1.351, 5.237, 11.998], [9.486, 4.985, 10.611], [9.169, 3.607, 6.494], [5.308, 5.463, 5.535], [5.803, 3.081, 13.309], [5.005, 10.041, 14.171], [0.016, 8.027, 13.404], [3.296, 8.704, 12.396], [7.286, 8.563, 8.127], [1.901, 3.538, 7.776], [0.417, 3.472, 14.227], [9.895, 0.674, 10.825], [2.042, 4.34, 9.145], [8.886, 0.098, 9.705], [2.88, 9.473, 9.872], [4.008, 9.13, 7.616], [3.626, 4.721, 9.323], [6.119, 5.39, 7.968], [0.86, 5.498, 9.036], [4.626, 0.3, 11.506], [8.854, 1.462, 17.262], [3.455, 10.267, 8.611], [1.394, 7.642, 14.173], [3.164, 9.893, 11.386], [6.698, 5.622, 6.416], [3.082, 10.198, 5.454], [2.021, 2.192, 17.507], [2.336, 0.606, 7.787], [0.323, 0.151, 12.084], [7.866, 4.524, 6.069], [6.809, 2.661, 15.708], [9.377, 0.523, 6.622], [7.292, 7.122, 6.06], [1.704, 3.716, 6.173], [3.676, 7.601, 5.32], [1.979, 0.696, 6.192], [1.975, 0.507, 11.783], [6.104, 7.589, 12.378], [3.804, 6.419, 7.5], [4.608, 0.813, 9.134], [5.436, 3.708, 11.832], [7.235, 0.404, 10.064], [8.884, 2.026, 6.17], [8.414, 7.812, 9.037], [9.402, 3.874, 8.079], [4.685, 5.792, 8.691], [0.396, 0.261, 6.045], [1.781, 3.321, 10.402], [3.785, 3.747, 12.028], [2.661, 4.949, 5.61], [9.754, 5.168, 8.984], [0.123, 4.007, 5.812], [9.838, 4.004, 13.091], [6.065, 3.78, 14.814], [6.135, 5.078, 11.432], [7.596, 7.156, 10.299], [7.172, 8.71, 6.493], [10.18, 5.258, 12.082], [5.81, 2.52, 10.782], [8.358, 9.813, 6.124], [4.127, 9.036, 5.999], [3.829, 6.07, 5.917], [2.122, 2.226, 5.617], [6.225, 6.72, 11.064], [5.679, 0.961, 10.351], [5.762, 9.239, 5.827], [9.294, 9.006, 9.627], [1.964, 7.9, 16.744], [7.288, 2.947, 17.815], [2.352, 7.521, 19.158], [3.814, 9.382, 21.886], [0.312, 5.501, 23.366], [2.061, 1.546, 22.99], [3.693, 8.572, 18.081], [7.309, 4.138, 21.896], [5.726, 5.559, 19.341], [2.062, 6.798, 22.994], [9.052, 5.549, 21.414], [7.314, 7.946, 23.421], [9.049, 0.298, 21.403], [0.311, 7.944, 23.417], [4.051, 9.569, 19.795], [0.311, 4.135, 21.892], [5.669, 9.808, 17.771], [5.42, 1.879, 17.662], [0.06, 1.682, 19.236], [5.564, 8.268, 21.605], [2.636, 4.955, 17.377], [2.06, 5.548, 21.411], [5.0, 7.041, 18.084], [3.321, 8.726, 14.382], [7.309, 2.693, 23.419], [7.311, 9.384, 21.886], [9.058, 3.022, 21.602], [0.508, 8.525, 18.064], [9.06, 8.268, 21.602], [0.31, 9.383, 21.888], [7.306, 0.251, 23.36], [0.975, 4.699, 15.065], [9.402, 0.418, 15.258], [7.333, 1.593, 19.324], [9.057, 1.548, 22.988], [5.56, 3.022, 21.605], [1.944, 1.014, 19.508], [5.563, 5.55, 21.413], [3.758, 1.752, 19.508], [5.704, 4.46, 17.63], [2.196, 0.471, 16.3], [6.726, 5.228, 14.768], [3.813, 0.248, 23.359], [2.063, 3.019, 21.6], [0.312, 2.692, 23.412], [8.958, 0.288, 19.209], [5.558, 0.299, 21.401], [3.812, 7.943, 23.417], [7.228, 4.208, 19.725], [2.062, 8.269, 21.602], [0.345, 10.171, 16.364], [5.563, 6.797, 22.999], [8.934, 4.119, 17.672], [3.892, 3.249, 17.197], [5.559, 1.544, 22.989], [2.26, 0.002, 14.347], [6.715, 7.721, 16.07], [0.303, 0.251, 23.359], [5.488, 0.598, 19.361], [1.703, 2.924, 13.207], [1.98, 5.596, 19.247], [7.273, 9.613, 19.791], [3.737, 9.641, 16.279], [2.134, 10.086, 18.153], [7.308, 5.502, 23.376], [9.06, 6.799, 22.998], [3.808, 2.691, 23.419], [3.812, 4.135, 21.893], [2.058, 0.296, 21.406], [0.416, 4.377, 19.722], [3.811, 5.501, 23.368], [3.816, 4.682, 19.728], [9.082, 5.439, 19.256], [3.784, 1.744, 15.681], [3.923, 6.934, 15.111], [10.474, 2.345, 15.329], [9.802, 6.692, 12.725], [7.431, 6.676, 19.041], [7.162, 8.356, 18.021], [4.539, 4.114, 15.433], [10.129, 0.766, 13.385], [9.373, 8.785, 14.307], [2.093, 6.198, 15.718], [7.474, 10.466, 15.252], [5.502, 6.136, 16.122], [0.25, 9.636, 19.784], [9.03, 9.172, 17.898], [10.435, 2.819, 17.532], [3.71, 1.442, 13.517], [0.043, 6.637, 18.453], [7.086, 8.534, 14.127], [5.616, 0.432, 16.026]]}, "run_times": ["melt and quench of 2 cells with the learned potential PET-MAD, 64 runs (164 atoms): 2,049 to 6,253 s each on 4 vCPUs (AMD EPYC, Intel Xeon).", "r²SCAN relaxation in VASP, 128 runs (164 atoms): 1,185 to 4,456 s each on 16 vCPUs (AMD EPYC, Intel Xeon).", "HSE06 single point in VASP, 4 runs (164 atoms): 1,251 to 1,996 s each on 16 vCPUs (AMD EPYC, Intel Xeon)."]}